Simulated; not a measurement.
{"formula": "Sn2(SO4)3", "space_group": "R-3", "property": "Bader charges", "method": {"name": "r²SCAN, with Bader's analysis of the density", "program": "our DFT code", "known_error": "In our tests on over 100 crystals, our DFT code's and VASP's mean charges of an element differed by 0.01 e in the median, and by about 0.3 e at most, in perchlorates, where our DFT code's match a calculation with all the electrons."}, "notes": ["Sites are numbered by element in the order of the structure's list, and are given only where an element's atoms differ by 0.05 e or more.", "A Bader charge is not an oxidation state: in a salt it's usually smaller, and in an alloy it also counts how the atoms share the space.", "Our own script averages the atoms' charges, and gives any maximum of the density on a bond between two like atoms of a non-metal or metalloid to those atoms.", "The values leave out spin–orbit coupling.", "The remaining notes are on the crystal's structure and ground state.", "The gap in r²SCAN is typically 20 to 30% too narrow, by our tests."], "caution": "The crystal's structure or ground state is in some doubt; see the notes after the results.", "structure": {"cell": {"a": 8.391, "c": 25.194}, "sites": [["Sn", "6c", 0, 0, 0.1318], ["Sn", "6c", 0, 0, 0.3382], ["S", "18f", 0.0088, 0.3158, 0.2582], ["O", "18f", 0.0267, 0.2656, 0.2049], ["O", "18f", 0.072, 0.8417, 0.0713], ["O", "18f", 0.0838, 0.8529, 0.7065], ["O", "18f", 0.0906, 0.8637, 0.3855]], "relaxed_in": "r²SCAN", "starting_structure": "a calculated one from the Alexandria database"}, "values": {"mean_charges_e": {"Sn": 2.2, "S": 4.08, "O": -1.39}, "charges_of_unlike_sites_e": {"Sn1": 1.63, "Sn2": 2.76}, "mean_basin_volumes_Å3": {"Sn": 15.7, "S": 3.6, "O": 16.4}}, "ground_state": {"method": "r²SCAN", "program": "our DFT code", "energy_above_hull_meV_per_atom": 17, "magnetic_order": "none"}, "notes_on_the_results": {"notes": ["The basins leave out 7% of the cell, where the density is under 0.001 electrons per bohr³.", "The remaining notes are on the crystal's structure and ground state.", "Learned potentials relaxed some other structures of this formula and put them higher, and DFT didn't calculate them, so one may still be lower."]}, "run_times": {"this_property": ["Our DFT code, r²SCAN single point with Bader charges (34 atoms, 98 k-points): 20 s on 16 vCPUs (AMD EPYC)."]}}